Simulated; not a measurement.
{"formula": "Ba4Pd2In3", "space_group": "C2/m", "property": "orbital make-up of the electronic states", "method": {"name": "r²SCAN, with Löwdin's projections of the states", "program": "our DFT code", "known_error": "In our tests on 61 crystals, our DFT code and VASP agreed within 0.05 eV on a centre and 1 point on a share nine times in ten, but another choice of orbitals often changes a share by 10 to 60% of itself, and typically moves a centre by 0.1 eV, or by 0.3 for an early metal's d and 0.7 for a metal's p."}, "notes": ["Our DFT code projects the states on free atoms' orbitals, made orthogonal by Löwdin's method, and our own script averages over energy, so counts and shares are approximate."], "caution": "Some of these results are doubtful; see the notes after them.", "structure": {"cell": {"a": 18.156, "b": 4.394, "c": 8.319, "beta": 111.61}, "sites": [["Ba", "4i", 0.2267, 0, 0.1829], ["Ba", "4i", 0.4249, 0, 0.6171], ["Pd", "4i", 0.4111, 0, 0.0493], ["In", "2a", 0, 0, 0], ["In", "4i", 0.0973, 0, 0.7499]], "relaxed_in": "r²SCAN", "starting_structure": "a calculated one from the Alexandria database"}, "values": {"filled_shells": null, "shares_at_the_fermi_level_percent": null}, "ground_state": {"method": "r²SCAN", "program": "our DFT code", "energy_above_hull_meV_per_atom": 66, "magnetic_order": "ferromagnetic", "kind_of_order_is_decided_in_this_method": false}, "notes_on_the_results": {"notes": ["A run for this analysis departs from the ground state's: a moment differs by 0.45 μB. So one of the two isn't converged, or they are in different states. For that reason its figures, which follow, don't count as the crystal's values. Filled states per atom, of the shells that this analysis covers, with their centre, and in brackets their mean energies around the 10% and the 90% mark: Ba 5p, 6.0 electrons at −14.27 eV (−14.66 to −14.04); Pd 4d, 9.5 electrons at −2.89 eV (−3.59 to −2.17); In 5s, 1.5 electrons at −5.25 eV (−6.94 to −1.64); In 5p, 2.6 electrons at −1.73 eV (−5.92 to −0.26). Energies are from the Fermi level, and states are counted down to −12 eV, or −17 for Ba 5p, In 5s and In 5p. A shell may have gaps between its marks, and a little weight in a distant band can pull either one far out.", "A run for this analysis departs from the ground state's: a moment differs by 0.45 μB. So one of the two isn't converged, or they are in different states. For that reason its figures, which follow, don't count as the crystal's values. States at the Fermi level, per eV and per atom of each element: Ba 5d 0.658, Pd 4d 0.180, In 5s 0.042 and In 5p 0.585. So the states there are 47% Ba 5d, 6% Pd 4d, 2% In 5s, 32% In 5p and 13% in other orbitals. The d shell of Ba is wide enough to take in part of its neighbours' states, so its share can be too high. All the states, of both spins, per eV and atom: 0.619 at the Fermi level. Below it they average 0.779 over 0.3 eV and 0.607 over 1.5 eV, and above it 0.607 and 0.852. Within 1.5 eV of the Fermi level, and averaged over about 0.1 eV, that density is highest (1.02) at +1.00 eV. It is lowest (0.31) at the lower end of that range.", "The remaining notes are on the crystal's structure and ground state.", "The magnetic order is undecided, since a rougher run with opposed spins, which are slight within the atomic spheres, ended near or below parallel spins and wasn't followed up. DFT often gives a metal weak moments that the real one lacks, so this one's may not be real."]}, "run_times": {"this_property": ["Our DFT code, r²SCAN single point with density of states, 8 runs (9 atoms, 2,304-point k-mesh for the density of states, spin-polarised): from 3.8 min (320 k-points) to 8.7 min (1,183 k-points) on 16 vCPUs (AMD EPYC), summing to 48 min.", "Of these, the runs added for the analysis of the shells (methods run: r²SCAN) used 6.3 vCPU-hours.", "Of these, the runs added for the analysis of the Fermi level (methods run: r²SCAN) used 6.4 vCPU-hours.", "A calculation may also rest on runs that weren't added for it."]}}